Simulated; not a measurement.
{"formula": "Ga4Sb3As", "space_group": "P-43m", "property": "point defect", "of": {"defect": "C on Sb's site"}, "method": {"name": "HSE06 supercell at one k-point, with the atoms held where r²SCAN+rVV10 left them after a search in PBEsol, and corrected for its size", "program": "VASP 6.6.1, with our DFT code for the band gap and the permittivities, and pydefect 0.10.1 for the correction", "known_error": "Only two deep acceptors' levels were checked, which were 0.06 and 0.13 eV deeper than measured."}, "notes": ["Charges from +1 to −1 were calculated, in a supercell of 48 atoms whose images lie 10.4 Å apart. There, at one mean-value k-point, away from Γ, VASP relaxed six defect structures with PBEsol, and then, with r²SCAN+rVV10, the best at each charge that the defect held. A relaxation stops, often at its first step in the second functional, once it is predicted to gain under 4 meV more in the first or 8 meV in the second, and that gain is counted. One that runs out of steps may have up to 50 meV left. The size correction (after Kumagai and Oba) uses a static permittivity of 14.5, from our DFT code's perturbation theory with r²SCAN. That functional gives this crystal a direct gap of only 0.37 eV, so the permittivity is a rough one, from a coarse k-mesh that avoids the points of high symmetry.", "Only the nearest neighbours are listed, so longer bonds may be left out.", "A shallow level's depth isn't the hybrid's own, since the model takes its mass and permittivity from the study in r²SCAN.", "The remaining notes are on the crystal's structure and ground state.", "With spin–orbit coupling a gap in r²SCAN+rVV10 is usually too narrow, so it needn't be nearer the real one than the gap without."], "caution": "Some of these results are doubtful; see the notes after them.", "values": {"host_band_gap_eV": 0.47, "stable_charges": [0, -1], "transition_levels": [{"charges": "0/-1", "above_valence_band_eV": 0.02, "below_conduction_band_eV": 0.45, "kind": "shallow acceptor"}]}, "structure": {"cell": {"a": 5.993}, "sites": [["Ga", "4e", 0.241, 0.241, 0.241], ["Sb", "3c", 0, 0.5, 0.5], ["As", "1a", 0, 0, 0]], "relaxed_in": "r²SCAN+rVV10", "starting_structure": "an ordered model of a disordered alloy, made by putting other elements into a structure from the Materials Project or the Crystallography Open Database and relaxing it with the learned potential PET-OMat"}, "ground_state": {"method": "r²SCAN+rVV10", "program": "our DFT code", "energy_above_hull_meV_per_atom": 24, "magnetic_order": "none"}, "notes_on_the_results": {"notes": ["VASP then ran HSE06 on two of the defect's structures and on the perfect cell, with the atoms held. Those are the states that were stable in r²SCAN or might become so, and the hybrid hasn't tested any other charge. The valence-band top is the perfect cell's highest level, moved by r²SCAN's step from its k-point to the true top, and the gap of 0.5 eV is HSE06's by our DFT code. Spin–orbit coupling is left out, and may narrow that gap by up to a few tenths of an eV.", "As the Fermi level rises through the gap, the defect's charge goes from 0 to −1. (0/−1) is shallow: no deeper state of its hole was found, and a hydrogen-like model with a calculated band mass of 0.32 free-electron masses binds it by roughly 0.021 eV. No positive state was found to be stable in the gap.", "Counting from the valence-band top, the study from r²SCAN+rVV10's energies, in the same gap, has (0/−1) shallow, about 0.021 eV from the valence-band top by a hydrogen-like model.", "At a charge of −1, it has 4 Ga at 2.06 Å, where Sb had 4 Ga at 2.63 Å.", "In HSE06 some of the charge is in a band at a charge of 0, so that state is left out.", "These further numbers aren't settled. A state at a charge of 0 isn't counted, since some of the charge is in a band. If it is counted, then by HSE06's own states, at 0 and −1, (0/−1) lies 0.41 eV inside the valence band. The energy of so spread a hole depends on the cell. At its one k-point, the perfect crystal's highest filled level lies 0.71 eV below the valence-band top, and the hole gains up to 0.10 eV by exchange with itself.", "The remaining notes are on the crystal's structure and ground state.", "In r²SCAN+rVV10, a gap as narrow as this crystal's is often half the real one, or less."]}, "run_times": {"this_property": ["Our DFT code, r²SCAN single point, 2 runs (8 atoms): 6 s (54 k-points) and 9 s (256 k-points) on 4 vCPUs (AMD EPYC).", "Our DFT code, r²SCAN single point with band energies, 4 runs (8 atoms): from 7 s (108 k-points, bands at 3 k-points) to 15 s (108 k-points, bands at 51 k-points) on 4 vCPUs (AMD EPYC), summing to 39 s.", "Our DFT code, HSE06 single point with band energies, 2 runs (8 atoms, 5×5×5 k-mesh): 58 s (bands at 3 k-points) and 59 s (bands at 1 k-point) on 16 vCPUs (AMD EPYC).", "Our DFT code, r²SCAN DFPT permittivity and Born charges with their ground state (8 atoms, 54 k-points): 1.9 min on 4 vCPUs (AMD EPYC).", "Our DFT code, r²SCAN DFPT Γ-point phonons with their ground state (8 atoms, 54 k-points): 10 min on 4 vCPUs (AMD EPYC).", "pydefect, finite-size charge corrections, 6 runs: 2 s each on 4 vCPUs, summing to 12 s.", "Its runs, timed or not, include those on the perfect crystal, and the semilocal search for the defect's structures."]}}